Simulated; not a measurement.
{"step": "NH2NH* → NHNH* + H*", "face": "HfN(100)", "about": "Part of a network of reactions for the thermal atomic layer deposition of HfN on itself. The slab was cut from the crystal at rev-vdW-DF2's lattice (a = 4.529 Å), and is 6.9 Å thick, with its lowest 50% of atoms held and Hf and N outermost. In rev-vdW-DF2 it had the lowest surface energy of 6 endings with the film's own formula, of 6 low-index faces that aren't polar, each in its smallest cell. In rev-vdW-DF2's tests of this slab with Cl, CO and an adatom, a finer k-mesh than the energies' moved an energy of adsorption by up to 0.02 eV (1.1%), a wider cell (where the site was the same) by 0.01 eV (0.6%), and more held layers by 0.07 eV (3.0%), where the percentages are of those energies' mean size. Its low work function can bring the program's warning of density in the vacuum, but 7.5 Å more vacuum moved the energies of NH₃, NH₂ and Br by at most 0.001 eV (0.1% of their binding). Vibrations are taken on a rigid slab, so by the reduced mass the stretch of a bond to one of its N, other than H's, can be a quarter or more too low.", "method": "Plane-wave PAW DFT in our DFT code. rev-vdW-DF2 made the structures and vibrations, from starts that learned potentials proposed, and r²SCAN+rVV10, optB88-vdW and RPBE are single points on those structures. optB88-vdW is close kin to rev-vdW-DF2, so their agreement shows little, and RPBE has no dispersion, so it binds large fragments too weakly. A star marks what is adsorbed. Each fragment is alone in its cell on a clean face, where a film that grows is crowded and rough. Energies are electronic, with no zero-point energy unless they say so. The slab is Hf40N40, with its lowest 40 atoms held, in a cell of 1.03 nm² by 22.5 Å, with a dipole correction. Its k-mesh is 2×2 shifted for structures and 3×3 for energies, which are extrapolated from a Gaussian smearing of 0.2 eV. Each energy had a search for lower electronic states. rev-vdW-DF2's also tested for a magnet, and the other methods have spin only where it found one. Wavenumbers are with the slab held still, so by the reduced mass the stretch of a bond to one of its atoms is too low, by up to about half where that atom is much the lighter. Reactants and products are each at their lowest found, and apart, from runs that aren't among those timed here. Atoms count as bonded within 1.22 times the sum of their covalent radii plus 0.1 Å, and hollows of different stacking aren't told apart.", "search": "The learned potential PET-MAD began 18 scans and 40 guesses with the bonds half made, and refined the lowest, which it also tried at 24 other places. Another learned potential climbed from 32 copies of the lowest tops. DFT tried 3 of the lowest paths, and a lower one may exist. Moves between sites and conformers are taken to be faster than the step. One calculator jumped between all these structures, which is the likely cause of any warning on its trajectory's energy.", "known_errors": ["Against 15 barriers of small molecules on Ru, Rh, Ir and NiAl, derived from measurements (three are those of functionals that match molecular beams, one of them RPBE), the mean absolute error was 0.41 eV (46% of the mean size) in rev-vdW-DF2, 0.50 (55%) in r²SCAN+rVV10, 0.35 (39%) in optB88-vdW and 0.16 (18%) in RPBE. On average rev-vdW-DF2 put the 7 from the gas 0.56 eV (77%) too low, the 5 splittings on the surface 0.29 eV (31%) too low and the 3 recombinations 0.28 eV (22%) too high. In rev-vdW-DF2, 29 differences between them of over 0.2 eV (0.87 on average) were 58% off, and 86% had the right sign. So rev-vdW-DF2 missed our pass mark (0.2 eV and 25%, with differences under 50% off and 85% right in sign). RPBE met it. Trends between faces are barely tested. No measured case had a halogen, a precursor or a large ligand, or was on Mo or a silicide.", "A random 162 steps were searched again on PET-MAD alone, about three times as hard and from another seed. In rev-vdW-DF2 its top was over 0.1 eV lower (about 14% of a typical barrier) in 24, and that much higher in 11. Only 10 of the lower ones were converged saddles that lead to the products, and those were at most 0.5 eV lower.", "As a test of the program alone, VASP made r²SCAN+rVV10 single points on the same structures for 1099 steps of smaller fragments without spin. Its barriers differed from our DFT code's by a mean 0.004 eV (0.6% of their mean size), and by at most 0.03."], "outcome": "The top is a saddle that was converged on DFT's forces, with a negative curvature along its mode. DFT relaxations from its two sides gave the structures before and after it. Those could stop at 0.05 eV/Å, so either may be a shelf and no true minimum.", "top_above_the_reactants_eV": {"rev-vdW-DF2": 1.02, "r²SCAN+rVV10": 1.08, "optB88-vdW": 0.99, "RPBE": 1.09, "range": "0.10 eV, 10% of their mean size (0.09 eV without RPBE)"}, "reaction_energy_eV": {"rev-vdW-DF2": -0.29, "r²SCAN+rVV10": -0.49, "optB88-vdW": -0.43, "RPBE": -0.38, "range": "0.20 eV, 50% of their mean size (0.20 eV without RPBE)", "signs": "agree"}, "rates": {"about": "By transition-state theory, at kT/h over the highest in free energy of the top and the two sides, with no tunnelling, diffusion or count of equivalent paths. Where two fragments meet, a constant is per site, and is to be multiplied by both coverages. The adsorbate's atoms vibrate harmonically on a rigid slab, with imaginary modes and those under 50 cm⁻¹ raised to that, which understates the entropy of what is loosely bound.", "°C": [200, 300, 400], "forward": {"rev-vdW-DF2_zero_point_change_to_the_top_eV": -0.19, "rev-vdW-DF2_prefactor_over_the_top_at_300_°C_per_s": "2.4e+12", "log10_rate_constant_per_s": {"rev-vdW-DF2": [3.6, 5.1, 6.3], "r²SCAN+rVV10": [2.9, 4.6, 5.8], "optB88-vdW": [3.8, 5.3, 6.4], "RPBE": [2.8, 4.5, 5.7], "range": [1.0, 0.8, 0.7], "range_without_RPBE": [0.9, 0.7, 0.6]}}, "backward": {"rev-vdW-DF2_zero_point_change_to_the_top_eV": -0.01, "rev-vdW-DF2_prefactor_over_the_top_at_300_°C_per_s": "4.2e+12", "log10_rate_constant_per_s": {"rev-vdW-DF2": [-1.2, 1.2, 2.9], "r²SCAN+rVV10": [-4.1, -1.1, 0.9], "optB88-vdW": [-2.5, 0.2, 2.0], "RPBE": [-3.0, -0.2, 1.7], "range": [2.9, 2.3, 2.0], "range_without_RPBE": [2.9, 2.3, 2.0]}}}, "in_rev-vdW-DF2": {"apart": {"NH2NH*": "N to 1 Hf (×2)", "H*": "H to 1 Hf", "NHNH*": "N to 1 Hf (×2)"}, "along_the_path": {"before": {"eV_against_the_top_on_the_structures_mesh": -1.01, "parting_N3–H5_Å": 1.03, "bonded": "N to 1 Hf (×2)"}, "top": {"eV_against_the_top_on_the_structures_mesh": 0.0, "parting_N3–H5_Å": 1.54, "bonded": "N to 1 Hf (×2); H to 1 Hf"}, "after": {"eV_against_the_top_on_the_structures_mesh": -1.3, "parting_N3–H5_Å": 3.39, "bonded": "N to 1 Hf (×2); H to 1 Hf"}}, "at_the_top": {"bonds_to_the_slab_Å": {"N1–Hf(s)": [2.2], "N3–Hf(s)": [2.29], "H5–Hf(s)": [2.27]}, "own_bonds_Å": {"N1–H2": 1.03, "N1–N3": 1.38, "N3–H4": 1.03}, "bader_charge_e": -0.99, "bader_charges_e": {"N1": -0.78, "H2": 0.32, "N3": -0.66, "H4": 0.34, "H5": -0.22}, "work_function_eV": {"clean": 2.87, "with_it": 2.88}, "d_band_centre_of_the_bonded_atoms_when_clean_eV": 1.44, "largest_move_of_a_slab_atom_Å": 0.23, "wavenumbers_cm-1": "1299i 158 218 318 368 468 475 677 852 1024 1060 1243 1409 3324 3340", "structure_Å": "N1 0.00 0.00 2.06; H2 0.39 -0.31 2.95; N3 -0.23 1.36 2.04; H4 -0.42 1.73 2.98; H5 1.05 2.17 1.84; Hf(s) 0.04 -0.94 0.07; Hf(s) -0.99 2.05 -0.01; Hf(s) 2.03 3.05 0.00"}}, "run_times": ["a search for a fragment's poses with the learned potential PET-MAD (85 atoms): 356 s on 16 vCPUs (Intel Xeon).", "a search for a step's saddles with the learned potential PET-MAD (85 atoms): 1,174 s on 16 vCPUs (AMD EPYC).", "rev-vdW-DF2 search for a saddle and its ends in our DFT code, with the learned potential PET-MAD choosing the steps, 2 runs (85 atoms): 412 to 1,031 s each on 16 vCPUs (AMD EPYC, Intel Xeon).", "rev-vdW-DF2 relaxation of a slab in our DFT code (80 atoms): 41 s on 16 vCPUs (AMD EPYC).", "rev-vdW-DF2 single point on a slab in our DFT code, with a search for lower electronic states, 3 runs (80 to 85 atoms): 29 to 509 s each on 16 vCPUs (AMD EPYC).", "r²SCAN+rVV10 single point on a slab in our DFT code, with a search for lower electronic states, 2 runs (80 to 85 atoms): 332 to 399 s each on 16 vCPUs (Intel Xeon).", "optB88-vdW single point on a slab in our DFT code, with a search for lower electronic states, 2 runs (80 to 85 atoms): 114 to 164 s each on 16 vCPUs (Intel Xeon).", "RPBE single point on a slab in our DFT code, with a search for lower electronic states, 2 runs (80 to 85 atoms): 51 to 82 s each on 16 vCPUs (AMD EPYC, Intel Xeon).", "searches for saddles and their ends with a learned potential, and not DFT (85 atoms): 12 s on one shared H100.", "rev-vdW-DF2 force constants of an adsorbate by finite differences in our DFT code (85 atoms): 514 s on 16 vCPUs (AMD EPYC)."]}